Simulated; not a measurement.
{"material": "amorphous Ga₅₂Ge₂₈W₂₀ oxide", "nominal_atomic_percent": {"Ga": 17.69, "Ge": 9.52, "O": 65.99, "W": 6.8}, "how_its_cells_were_made": "The learned potential PET-MAD-S 1.6 cooled 6 melts of about 102 atoms (starting temperature 3200 to 3800 K) at 70 to 83 K/ps, with its pressure corrected to DFT's, to 45% of their starting temperature, and then to 300 K in a few ps. VASP, in r²SCAN+rVV10 without spin, then relaxed each glass's atoms and volume at 0 K. Springs kept the hot anions from pairing. So fast a quench leaves more disorder than a real glass has, and the composition may really crystallise or unmix.", "cell": "Number 1 of 6. One cell's values scatter about the glass's.", "atoms_in_the_cell": {"Ga": 18, "Ge": 10, "O": 68, "W": 7}, "structure": {"method": "A learned potential's quench, last relaxed in r²SCAN+rVV10 by our DFT code.", "cubic_cell_side_angstrom": 11.846, "positions_angstrom": {"Ga": [[8.26, 2.88, 1.41], [7.07, 5.56, 0.15], [2.48, 7.86, 9.29], [1.96, 0.1, 1.54], [7.21, 4.53, 8.85], [3.99, 9.8, 7.7], [5.1, 6.67, 8.06], [10.72, 10.15, 10.79], [11.39, 3.18, 1.62], [9.8, 4.76, 7.71], [6.11, 1.02, 2.65], [4.68, 4.85, 10.87], [11.43, 7.98, 4.9], [6.24, 3.92, 3.09], [2.5, 7.42, 6.11], [5.15, 10.29, 1.68], [3.23, 2.63, 2.19], [5.44, 7.91, 10.95]], "Ge": [[0.75, 3.03, 7.28], [11.54, 8.11, 1.67], [0.98, 2.07, 4.28], [8.56, 6.35, 5.07], [9.28, 5.78, 2.03], [0.2, 0.79, 9.35], [6.81, 8.63, 6.26], [9.93, 1.19, 11.49], [2.73, 5.15, 8.3], [5.6, 11.42, 5.46]], "O": [[6.07, 3.57, 7.75], [2.16, 3.54, 8.22], [6.45, 1.05, 6.05], [6.29, 11.61, 1.39], [11.03, 8.97, 0.31], [4.37, 7.69, 9.47], [5.38, 6.36, 0.1], [4.86, 9.4, 11.79], [2.89, 5.59, 11.42], [0.04, 3.15, 3.33], [7.21, 7.91, 10.39], [4.99, 2.58, 2.63], [4.1, 3.21, 11.44], [11.02, 1.57, 0.97], [9.73, 4.08, 1.68], [3.81, 7.67, 4.77], [3.55, 10.37, 9.4], [1.72, 1.44, 10.06], [4.16, 0.17, 11.2], [5.41, 5.69, 3.24], [1.64, 11.14, 11.62], [11.51, 4.35, 7.45], [4.35, 11.15, 6.61], [8.84, 5.1, 6.2], [8.55, 6.46, 0.61], [5.47, 8.66, 2.6], [2.78, 4.44, 2.26], [0.34, 1.38, 7.7], [6.81, 10.14, 5.43], [4.09, 2.68, 5.93], [6.88, 6.32, 8.28], [8.29, 5.63, 3.47], [0.94, 6.96, 5.45], [7.5, 2.2, 2.93], [1.63, 6.31, 8.96], [6.44, 3.82, 4.92], [10.64, 6.77, 2.41], [0.25, 0.55, 4.82], [11.82, 10.92, 9.52], [0.11, 8.82, 3.22], [4.31, 5.1, 9.09], [3.32, 10.58, 1.42], [6.99, 4.26, 1.44], [3.22, 6.96, 2.1], [2.29, 10.35, 4.54], [2.35, 1.48, 3.36], [9.51, 6.44, 8.77], [9.68, 7.65, 5.1], [0.57, 11.18, 2.4], [9.58, 11.35, 11.45], [10.76, 1.73, 10.03], [5.19, 11.74, 3.82], [0.61, 4.42, 0.7], [8.06, 8.73, 7.52], [6.98, 7.21, 5.29], [6.55, 4.55, 10.56], [3.56, 6.08, 6.96], [5.31, 8.45, 7.19], [11.53, 9.77, 5.43], [1.38, 3.02, 5.67], [8.46, 2.1, 11.69], [2.55, 8.65, 7.55], [2.24, 8.68, 10.89], [8.79, 3.76, 8.77], [4.28, 1.82, 9.07], [2.51, 1.68, 0.81], [9.65, 8.97, 9.71], [1.01, 7.09, 1.07]], "W": [[3.46, 1.7, 10.57], [3.13, 10.26, 11.21], [4.55, 7.23, 3.2], [5.77, 2.76, 6.2], [0.65, 10.7, 4.19], [8.47, 7.84, 9.06], [1.97, 5.54, 1.06]]}}, "density": {"method": "The volume that VASP's r²SCAN+rVV10 gave after the learned potential's quench.", "known_error": "It was 4% from the measured density (root mean square) in 45 oxide glasses and dense films.", "caution": "Some of these results are doubtful; see the notes after them.", "g_per_cm3": 4.35, "notes_on_the_results": {"caution": ["In this cell, 7.1% of the volume lies over 2.2 Å from any atom, where another cell of this glass has 1%. Such holes can put the density, the conductivity and the dielectric constants far under a dense film's."]}}, "thermal_conductivity": {"method": "Calculated by the harmonic theory of Allen and Feldman, in r²SCAN+rVV10 without spin, by our plane-wave PAW DFT code. That relaxed the cell's atoms again at its volume, to 0.003 eV/Å, and found its force constants by perturbation theory, at 500 eV and Γ. They were interpolated to 4×4×4 wavevectors, with the long-ranged forces of the Born charges. A mode's diffusivity sums its couplings to the others by the heat flux, and we gave that sum's delta function a Gaussian's standard deviation of 1 meV, which is four spacings of the lower half of the modes. The modes have Bose–Einstein statistics, and the structure is frozen at every temperature. Anharmonicity, the long free paths of sound waves, any electrons' heat and a film's interfaces are left out.", "known_error": "It usually reads low, and it failed its check on films. For about 55 bulk oxide glasses at room temperature, it gave a median 0.8 of the measured value, and 0.65 to 1.1 for eight in ten. About a quarter of those were measured as diffusivities, which we multiplied by our own heat capacities. For 19 oxide and nitride films the median was 0.8 too, but that range was 0.5 to 1.6, and it predicted the changes between one laboratory's films no better than assuming none. In–Zn and In–Ga–Zn oxides read 0.45 to 0.75, and no oxide of Hf or Zr could be checked. Other temperatures are nearly unchecked, and the cold values can be much lower still, as Si₃N₄'s was at 100 K.", "at_300_k_w_per_m_k": 0.482, "along_x_y_and_z_at_300_k_w_per_m_k": [0.411, 0.551, 0.485], "by_temperature_w_per_m_k": {"100 K": 0.307, "150 K": 0.381, "200 K": 0.427, "250 K": 0.459, "300 K": 0.482, "400 K": 0.515, "500 K": 0.534, "600 K": 0.547}}, "dielectric_response": {"method": "Perturbation theory in r²SCAN+rVV10 by our DFT code, on a shifted 2×2×2 mesh, with the ions' part from the harmonic modes at Γ. One soft mode can dominate that part in a cell.", "known_error": "These weren't themselves checked against measurements. In 356 oxide cells both constants were a median 2% above those of a method in VASP, whose static constant erred by about 25% against measured oxides. That one was 1.6 to 1.8 times too high for five of nine films with much La or Zr, and only 0.4 to 0.6 of the four highest measured constants, those of Nb₂O₅, SrTa₂O₆, LaLuO₃ and a bismuth borate.", "electronic_dielectric_constant": 2.88, "static_dielectric_constant": 7.41, "mean_born_charges_e": {"Ga": 2.9, "Ge": 3.4, "O": -1.74, "W": 4.55}}, "run_times": ["r²SCAN+rVV10 relaxation, perturbation theory with a field and Allen–Feldman sums in our DFT code (103 atoms): 779 s on 16 vCPUs (AMD EPYC)."]}